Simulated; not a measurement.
{"material": "amorphous Ge₂₃In₅Te₇₂", "nominal_atomic_percent": {"Ge": 23.0, "In": 5.0, "Te": 72.0}, "how_its_cells_were_made": "A learned potential (a NEP) cooled 6 melts of about 100 atoms (starting temperature 1200 K) at 0.7 K/ps, under 0.3 GPa, and another, PET-MAD, annealed them. VASP, in r²SCAN+rVV10 without spin, then relaxed each glass's atoms and volume at 0 K. The melts were cooled under a load, which was chosen to bring six trial glasses near their measured densities. So fast a quench leaves more disorder than a real glass has, and the composition may really crystallise or unmix.", "cells": 6, "density": {"method": "The volume that VASP's r²SCAN+rVV10 gave after the learned potential's quench.", "known_error": "It was about 4% under the measured density in 32 chalcogenide glasses and films.", "g_per_cm3": 5.45}, "thermal_conductivity": {"method": "Calculated by the harmonic theory of Allen and Feldman, in r²SCAN+rVV10 without spin, by our plane-wave PAW DFT code. That relaxed each cell's atoms again at its volume, to 0.003 eV/Å, and found its force constants by perturbation theory, at 300 eV and Γ. They were interpolated to 4×4×4 wavevectors, with the long-ranged forces of the Born charges. Those forces are left out in cells 2 and 5, where the filled and empty levels at that k-point, which may be a defect's, lie within 0.5 eV, and the levels there are smeared by 0.05 eV. A mode's diffusivity sums its couplings to the others by the heat flux, and we gave that sum's delta function a Gaussian's standard deviation of 0.26 to 0.29 meV, which is four spacings of the lower half of the modes. The modes have Bose–Einstein statistics, and the structure is frozen at every temperature. Anharmonicity, the long free paths of sound waves, any electrons' heat and a film's interfaces are left out.", "known_error": "It usually reads low, and it failed its check on changes. For about 35 chalcogenide glasses and films at room temperature, it gave a median of about 0.75 of the measured value, and 0.6 to 1.15 for eight in ten. Most bulk selenides read about 0.7, as did Ge₂Sb₂Te₅, the best-measured film, while one laboratory's films and two Te-rich glasses mostly read high. It followed the changes among bulk Ge–Ga–Se glasses, but among like tellurides it did worse than assuming none. Other temperatures are unchecked, and many such glasses soften or crystallise below 600 K.", "numerical_tests": "In tests on about ten chalcogenide cells, another k-point moved the value at 300 K by up to 4%, and the recommended 500 eV by about 1% at most. Leaving out the Born charges' forces lowered it by 2 to 6%. VASP's force constants, with our own sum, gave 7% more in one cell. Twice the atoms moved GeSe₂'s by −1 ± 3%.", "cautions": ["Some of these results are doubtful; see the notes after them."], "at_300_k_w_per_m_k": 0.127, "its_standard_error_over_the_cells": 0.003, "by_cell_at_300_k_w_per_m_k": {"1": 0.122, "2": 0.133, "3": 0.12, "4": 0.138, "5": 0.13, "6": 0.12}, "thermal_diffusivity_at_300_k_mm2_per_s": 0.11, "by_temperature_w_per_m_k": {"100 K": 0.12, "150 K": 0.124, "200 K": 0.126, "250 K": 0.127, "300 K": 0.127, "400 K": 0.128, "500 K": 0.128, "600 K": 0.128}, "notes_on_the_results": {"cautions": ["In cell 4, some interpolated modes away from Γ are imaginary, and are left out."]}}, "minimum_thermal_conductivity": {"method": "Cahill and Pohl's formula, for comparison, with the speeds of sound from Voigt's averages of VASP's r²SCAN+rVV10 elastic constants. For those a learned potential proposed how the ions follow a strain.", "known_error": "It reads high. For about 35 chalcogenides, the value at 300 K was a median 1.3 times the measured one, and 1.1 to 2.1 for eight in ten. Such cells' Young's moduli average about 14% under the measured ones, so the speeds are probably a little low.", "longitudinal_and_transverse_speeds_km_per_s": [2.19, 1.18], "at_300_k_w_per_m_k": 0.23, "at_high_temperature_w_per_m_k": 0.24}, "thermodynamics": {"method": "Our harmonic sums over the same r²SCAN+rVV10 modes of our DFT code, at constant volume.", "known_error": "They weren't checked against measurements. They leave out anharmonicity, expansion, the glass transition and the configurational entropy.", "heat_capacity_j_per_g_k": {"100 K": 0.176, "150 K": 0.196, "200 K": 0.205, "250 K": 0.21, "300 K": 0.212, "400 K": 0.215, "500 K": 0.216, "600 K": 0.217}, "vibrational_entropy_at_300_k_j_per_k_and_mole_of_atoms": 48.2, "zero_point_energy_mev_per_atom": 19.4}, "vibrations": {"method": "Our sums over the same harmonic r²SCAN+rVV10 modes and Allen–Feldman diffusivities of our DFT code, with the cells pooled. A participation ratio is 1 where all atoms share a mode's energy equally.", "known_error": "They weren't checked against measurements. In four cells of various glasses, VASP's wavenumbers agreed within about 5 cm⁻¹ (root mean square). So small a cell describes the lowest band poorly, and overstates a localised mode's participation ratio.", "columns": ["per cent of the modes", "their mean diffusivity in mm²/s", "per cent of the conductivity at 300 K", "their mean participation ratio at Γ", "per cent of the infrared intensity at Γ, by the Born charges of cells 1, 3, 4 and 6"], "by_wavenumber_per_cm": {"0 to 20": [3.7, 0.434, 14.9, 0.37, 1.1], "20 to 40": [12.2, 0.249, 28.4, 0.46, 4.4], "40 to 60": [16.0, 0.173, 25.7, 0.47, 8.0], "60 to 80": [15.8, 0.122, 17.8, 0.45, 9.4], "80 to 100": [8.6, 0.066, 5.2, 0.3, 8.4], "100 to 120": [5.9, 0.036, 1.9, 0.15, 9.8], "120 to 140": [8.2, 0.034, 2.5, 0.19, 14.6], "140 to 160": [6.7, 0.024, 1.5, 0.11, 11.8], "160 to 180": [6.2, 0.013, 0.7, 0.09, 6.4], "180 to 200": [4.5, 0.008, 0.3, 0.06, 7.8], "200 to 220": [5.5, 0.011, 0.5, 0.06, 9.5], "220 to 240": [5.5, 0.011, 0.5, 0.06, 7.3], "240 to 260": [1.1, 0.003, 0.0, 0.04, 1.4], "260 to 280": [0.1, 0.0, 0.0, 0.02, 0.0]}}, "dielectric_response": {"method": "Perturbation theory in r²SCAN+rVV10 by our DFT code, on one shifted k-point, with the ions' part from the harmonic modes at Γ. One soft mode can dominate that part in a cell, so these are medians over cells 1, 3, 4 and 6.", "known_error": "These weren't checked against measurements, and defect levels in a quenched cell's gap can inflate them. In 99 chalcogenide cells the electronic constant was a median 6% above that of a method in VASP, and the static one 9%. In cells 1, 3, 4 and 6, the program warned that the k-points may be too few for this response.", "electronic_dielectric_constant": 15.5, "static_dielectric_constant": 29.7, "mean_born_charges_e": {"Ge": 2.1, "In": 2.99, "Te": -0.86}}, "run_times": ["r²SCAN+rVV10 relaxation, perturbation theory with a field and Allen–Feldman sums in our DFT code, 4 runs (98 to 102 atoms): 2,953 to 3,462 s each on 16 vCPUs (AMD EPYC).", "r²SCAN+rVV10 relaxation, perturbation theory and Allen–Feldman sums in our DFT code, 2 runs (98 to 102 atoms): 3,047 to 3,196 s each on 16 vCPUs (AMD EPYC)."]}